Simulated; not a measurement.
{"formula": "BiSb3Te6", "space_group": "Cm", "property": "effective masses", "method": {"name": "r²SCAN+rVV10 without spin–orbit coupling or phonons, as the bare bands' conductivity masses, averaged over each edge's carriers at 300 K", "program": "The DFT code and BoltzTraP2 26.3.1", "known_error": "In our tests on two lead chalcogenides, of whose gaps spin–orbit coupling takes much, masses without it were about four times the measured ones or more."}, "notes": ["The layers lie in the bc plane.", "A carrier's mass is the harmonic mean over directions.", "The distance to the next band is the least at one k-point, among the states within 0.1 eV of the edge.", "Coordinates of k are in the reciprocal axes of the conventional cell.", "The remaining notes are on the crystal's structure and ground state.", "The ground state's two gaps alone don't show whether spin–orbit coupling has inverted the bands.", "Without spin–orbit coupling, the gap in r²SCAN+rVV10 of a compound of Pb, Bi or Po can be far wider than the real one, as it is in PbTe and Bi₂Te₃.", "With spin–orbit coupling a gap in r²SCAN+rVV10 is usually too narrow, unless the bands are inverted, so it needn't be nearer the real one than the gap without."], "caution": "Some of these results are doubtful; see the notes after them.", "structure": {"cell": {"a": 20.88, "b": 4.313, "c": 7.473, "beta": 96.87}, "sites": [["Bi", "2a", 0, 0, 0], ["Sb", "2a", 0.1931, 0, 0.3981], ["Sb", "2a", 0.4961, 0, 0.5022], ["Sb", "2a", 0.6881, 0, 0.8981], ["Te", "2a", 0.095, 0, 0.6962], ["Te", "2a", 0.2715, 0, 0.0896], ["Te", "2a", 0.4147, 0, 0.7988], ["Te", "2a", 0.5965, 0, 0.2028], ["Te", "2a", 0.7718, 0, 0.5937], ["Te", "2a", 0.9153, 0, 0.3132]], "relaxed_in": "r²SCAN+rVV10", "starting_structure": "a calculated one from the Alexandria database"}, "values": {"electron_mass_mₑ": 0.18, "electron_masses_by_direction_mₑ": {"along b": 0.12, "at 4° from the normal to the ab plane": 0.15, "at 4° from a": 0.43}, "electron_mass_within_layers_mₑ": 0.14, "electron_density_of_states_mass_mₑ": 0.25, "effective_density_of_conduction_states_at_300_K_per_cm3": 3.1e+18, "conduction_bottom_at": "Γ", "distance_to_the_next_conduction_band_eV": 0.11, "hole_mass_mₑ": 0.15, "hole_masses_by_direction_mₑ": {"along c": 0.11, "along b": 0.12, "normal to the bc plane": 0.3}, "hole_mass_within_layers_mₑ": 0.12, "hole_density_of_states_mass_mₑ": 0.14, "effective_density_of_valence_states_at_300_K_per_cm3": 1.3e+18, "valence_top_at": "Γ", "distance_to_the_next_valence_band_eV": 0.62}, "ground_state": {"method": "r²SCAN+rVV10", "program": "dft", "energy_above_hull_meV_per_atom": 0, "magnetic_order": "none"}, "notes_on_the_results": {"notes": ["Spin–orbit coupling, which is left out, takes much of HSE06's gap, so the real masses may be far from these, and even several times lighter.", "Spin–orbit coupling may invert these bands, which would make these masses false.", "With spin–orbit coupling the conduction bottom is at a point near k = (0.35, 0, −0.01), so the electrons' masses may differ from these.", "With spin–orbit coupling the valence top is at a point near k = (0.74, 0.1, 0.1), so the holes' masses may differ from these."]}, "run_times": {"this_property": ["r²SCAN+rVV10 single point with band energies, 6 runs (10 atoms, 80 k-points): from 14 s (bands at 51 k-points) to 50 s (bands at 274 k-points) on 16 vCPUs, summing to 3.5 min.", "BoltzTraP2, band interpolation and Boltzmann transport (10 atoms, 5 bands, 821 irreducible k-points): 27 s on 4 vCPUs (AMD EPYC).", "Together these used 57 vCPU-minutes."]}}